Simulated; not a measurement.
{"formula": "Hf2InC", "space_group": "P6_3/mmc", "property": "sound speeds, the Debye temperature, and rough estimates of the thermal conductivity", "method": {"name": "Christoffel's equation for sound, starting from the crystal as relaxed in PBE+D3", "program": "dft", "run_in": "PBE+D3", "by_quantity": ["Debye temperature, longitudinal speed of sound, transverse speed of sound: PBE+D3, from the elastic constants"], "in_general": "The elastic constants, from strained cells in the ground state's own method, give the speeds and the Debye temperature. Cahill's model gives the conductivity of a glass, and Slack's formula a rough one for the crystal, with no scattering calculated and the anharmonicity guessed from Poisson's ratio. In our test on 51 measured crystals, with r²SCAN's elastic constants, Slack's was typically off by a factor of 2.6, either way. The ground state's own program gives the stresses. Our own scripts fit the elastic constants to them, and apply the published formulas."}, "structure": {"cell": {"a": 3.298, "c": 14.733}, "sites": [["Hf", "4f", "1/3", "2/3", 0.5828], ["In", "2c", "1/3", "2/3", 0.25], ["C", "2a", 0, 0, 0]], "relaxed_in": "PBE+D3", "starting_structure": "a calculated one from the Materials Project"}, "values": {"longitudinal_sound_speed_of_a_polycrystal_in_km/s": 4.85, "shear_sound_speed_of_a_polycrystal_in_km/s": 2.94, "Debye_mean_of_the_sound_speeds_in_km/s": 3.25, "highest_sound_speed_in_any_direction_in_km/s": 5.01, "lowest_sound_speed_in_any_direction_in_km/s": 2.79, "acoustic_impedance_of_a_polycrystal_in_MRayl": 56.2, "Debye_temperature_from_the_elastic_constants_in_K": 374, "least_lattice_thermal_conductivity_at_300_K_by_Cahill's_model_in_W/(m_K)": 0.81, "lattice_thermal_conductivity_at_300_K_by_Slack's_formula_in_W/(m_K)": null}, "notes_on_the_results": {"notes": ["Sound, from the elastic constants by the DFT code's PBE+D3: in a polycrystal 4.85 km/s lengthwise and 2.94 in shear, from a bulk modulus of 139 GPa, a shear modulus of 100 GPa and a density of 11.58 g/cm³. Its acoustic impedance is 56.2 MRayl.", "The three waves' speeds in km/s are 5.01, 3.10 and 2.79 along a; 4.74, 2.79 and 2.79 along c. Over all directions they range from 2.79 to 5.01.", "Debye temperature: 374 K, from a mean speed of 3.25 km/s, which is over the single crystal's directions and weights the slowest waves most.", "Cahill's model gives 0.81 W/(m K) at 300 K for the conductivity that its lattice would have as a glass, which is roughly the least that it could have.", "In PBE+D3 it is a metal, whose electrons carry and scatter heat, so Slack's estimate is left out."]}, "run_times": {"this_calculation": ["PBE+D3 relaxation in a fixed cell for the elastic constants, 4 runs (8 atoms, 2,205 k-points): from 13 s (3 steps) to 69 s (5 steps) on 16 vCPUs (AMD EPYC), summing to 2.8 min."]}}